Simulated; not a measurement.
{"formula": "CsNaRu2O8", "space_group": "C2/m", "property": "magnetic ordering temperature, exchange couplings and magnons", "method": {"name": "r²SCAN fit to collinear orders' energies, with a classical Monte Carlo", "program": "The DFT code and UppASD 6.0.2", "known_error": "On insulators in our tests, it came within a quarter of the measured ordering temperature for 8 of 17, and was mostly too high."}, "notes": ["These values belong to the calculated collinear order, which may well not be the real one, and another order would have others.", "The couplings are from the energies of collinear orders, with the relaxed crystal held. 19 runs were made, in cells of up to 24 atoms. The k-meshes have 48 to 96 points.", "The Curie–Weiss temperature is much rougher than an ordering temperature, and can have the wrong sign where couplings compete.", "A coupling's neighbours are the number of such pairs that an atom of its first site has, on average.", "With the same couplings, quantum spins S would have mean-field and Curie–Weiss temperatures (S + 1)/S times as large as these classical ones.", "The remaining notes are on the crystal's structure and ground state.", "r²SCAN can choose the wrong magnetic order, or give one to a crystal that really has none."], "caution": "Some of these results are doubtful; see the notes after them.", "structure": {"cell": {"a": 8.751, "b": 6.148, "c": 8.661, "beta": 98.09}, "sites": [["Cs", "2a", 0, 0, 0], ["Na", "2c", 0, 0, 0.5], ["Ru", "4i", 0.4004, 0, 0.7049], ["O", "4i", 0.2671, 0, 0.54], ["O", "4i", 0.3303, 0, 0.8811], ["O", "8j", -0.0087, 0.2653, 0.2995]], "relaxed_in": "r²SCAN", "starting_structure": "a calculated one from the Alexandria database"}, "values": {"neel_temperature_K": null, "mean_field_temperature_K": null, "curie_weiss_temperature_K": -17, "model_keeps_the_order": null, "magnon_bandwidth_meV": null, "mean_spins_with_what_they_induce_μB": {"Ru": 1.0}, "chief_couplings": [{"pair": "Ru–Ru", "distance_Å": 4.17, "neighbours": 1, "spins": "opposed", "J_meV": -3.38}, {"pair": "Ru–Ru", "distance_Å": 5.16, "neighbours": 1, "spins": "opposed", "J_meV": -0.7}, {"pair": "Ru–Ru", "distance_Å": 5.35, "neighbours": 4, "spins": "half opposed", "J_meV": 0.08}, {"pair": "Ru–Ru", "distance_Å": 6.15, "neighbours": 2, "spins": "opposed", "J_meV": -0.43}, {"pair": "Ru–Ru", "distance_Å": 6.8, "neighbours": 2, "spins": "half opposed", "J_meV": 0.06}, {"pair": "Ru–Ru", "distance_Å": 7.4, "neighbours": 1, "spins": "parallel", "J_meV": -0.04}, {"pair": "Ru–Ru", "distance_Å": 8.03, "neighbours": 2, "spins": "parallel", "J_meV": 0.13}]}, "ground_state": {"method": "r²SCAN", "program": "dft", "energy_above_hull_meV_per_atom": 30, "magnetic_order": "antiferromagnetic"}, "notes_on_the_results": {"notes": ["They are fitted to E = −Σ J e·e over pairs of unit vectors, so a positive J favours parallel spins. There are 8 couplings, out to 8.0 Å, which take in those of longer bonds. Of the couplings, 1 is too small to tell from none, and taken as none. The fit has no separate term for 2 bonds within that reach, the shortest at 7.43 Å, so their couplings are either missing or taken in by others. The fit misses the energies by 0.03 meV per spin, where those energies span 5.1 meV per spin.", "All of one atom's couplings add up to: Ru +5.15 meV. In such a sum each counts as positive where it favours this order. In the model, parallel spins lie 4.7 meV per spin above this order, with the structure held.", "Cooled in UppASD, the model ends in a spiral or canted state, 0.04 meV per spin below this order. That gain is 1.7% of the cooled state's energy. In that state the Ru–Ru pairs at 5.35 Å that are opposed in this order have a mean cosine of +0.11, and the Ru–Ru pairs at 5.35 Å that are parallel in this order have a mean cosine of 0.00. The gain is under twice what the fit misses its own energies by, so it doesn't show which state is really lower.", "In a classical Monte Carlo (UppASD) the cooled state orders at 7.4 K, against 20 K in mean field. Since that state isn't the collinear order that was calculated, neither of its temperatures is given as a value.", "The remaining notes are on the crystal's structure and ground state.", "Without a U, the gap in r²SCAN of a compound with moments on an open d shell can be several times too narrow.", "The ground state leaves out spin–orbit coupling, which is strong on Ru, and can change or remove the moments, and with them the order and any gap."]}, "run_times": {"this_property": ["r²SCAN single point, 17 runs (24 atoms, spin-polarised): from 10 s to 35 s (both of those: 48 k-points) on 16 vCPUs (Intel Xeon), summing to 5.2 min.", "r²SCAN single point, 2 runs (12 atoms, 96 k-points, spin-polarised): 33 to 43 s each on 4 vCPUs (Intel Xeon).", "UppASD, classical Heisenberg Monte Carlo temperature scan with the model's ground state (4 spins and 26 couplings per cell, supercells of some thousands of spins): 2.0 min on 16 vCPUs (AMD EPYC).", "Together these used 2.0 vCPU-hours."]}}